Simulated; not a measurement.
{"formula": "Ru6ZnSi5", "space_group": "Immm", "property": "electric field gradients and quadrupole couplings", "method": {"name": "r²SCAN", "program": "dft", "known_error": "In our tests on 74 crystals, 83 quadrupole couplings of various elements lay typically 10% from the measured ones, and within 25% four times in five, though small ones can be far off."}, "notes": ["The gradients are for atoms at rest. Vzz is the tensor's principal value of largest size. A coupling is the size of eQVzz/h, for the isotope's tabulated quadrupole moment Q (Stone, IAEA, INDC(NDS)-0833, 2021). A site's number counts its element's sites in the structure's order."], "caution": "Some of these results are doubtful; see the notes after them.", "structure": {"cell": {"a": 4.122, "b": 5.851, "c": 12.377}, "sites": [["Ru", "4g", 0, 0.2594, 0], ["Ru", "8l", 0, 0.2446, 0.3294], ["Zn", "2b", 0, 0.5, 0.5], ["Si", "2c", 0.5, 0.5, 0], ["Si", "4i", 0, 0, 0.1636], ["Si", "4j", 0.5, 0, 0.3326]], "relaxed_in": "r²SCAN", "starting_structure": "a guess, made by putting other elements into another crystal's structure, and relaxing or resizing it with learned potentials"}, "values": {"sites": {"Ru1": {"Vzz_1e21_V_per_m2": 1.89, "asymmetry": 0.28, "isotope": "101Ru", "quadrupole_coupling_size_MHz": 21.0, "highest_NQR_line_MHz": 6.2}, "Ru2": {"Vzz_1e21_V_per_m2": -1.01, "asymmetry": 0.84, "isotope": "101Ru", "quadrupole_coupling_size_MHz": 11.2, "highest_NQR_line_MHz": 3.03}, "Zn": {"Vzz_1e21_V_per_m2": 0.43, "asymmetry": 0.63, "Vzz_axis": "along c", "isotope": "67Zn", "quadrupole_coupling_size_MHz": 1.27, "highest_NQR_line_MHz": 0.356}, "Si1": {"Vzz_1e21_V_per_m2": 1.53, "asymmetry": 0.69}, "Si2": {"Vzz_1e21_V_per_m2": -0.81, "asymmetry": 0.54}, "Si3": {"Vzz_1e21_V_per_m2": -0.11, "asymmetry": 0.17}}}, "ground_state": {"method": "r²SCAN", "program": "dft", "energy_above_hull_meV_per_atom": 0, "magnetic_order": "none"}, "notes_on_the_results": {"notes": ["At Zn, a coarser mesh of k-points changes the gradient by 7%.", "At Ru1, Ru2, Si1, Si2 and Si3, a coarser mesh of k-points may change the gradient by up to a quarter, or by 0.04 × 10²¹ V/m² where it is small.", "Where the asymmetry is near 1, Vzz's sign and axis say little."]}, "run_times": {"this_property": ["r²SCAN single point with electric field gradients (12 atoms, 1,280 k-points): 15 s on 16 vCPUs (AMD EPYC).", "r²SCAN single point with electric field gradients (12 atoms, 576 k-points): 20 s on 4 vCPUs (AMD EPYC).", "Together these used 5.3 vCPU-minutes."]}}